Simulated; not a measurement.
{"formula": "Au2O3", "space_group": "Fdd2", "property": "point defect", "of": {"defect": "Fe on Au's site"}, "method": {"name": "r²SCAN supercell at one k-point, searched from several starting structures in PBEsol, corrected for its size, and set against HSE06's band edges", "program": "VASP 6.6.1, with our DFT code for the band edges and the permittivity, and pydefect 0.10.1 for the correction", "known_error": "Twenty-nine levels of Ti to Cu, nearly all in tetrahedral semiconductors, were 0.2 eV from measured ones on average, but both in gaps of over 3.5 eV were 0.8 too high; formation energies were 0.5 eV off for Schottky and Frenkel pairs, nearly all in halides, and a like calculation of neutral oxygen vacancies was 0.8 eV off."}, "notes": ["Charges from +1 to −3 were calculated, in a supercell of 80 atoms whose images lie 10.5 Å apart. There, at one mean-value k-point, away from Γ, VASP relaxed 25 defect structures with PBEsol, and then, with r²SCAN, the best at each charge that the defect held. A relaxation stops, often at its first step in the second functional, once it is predicted to gain under 4 meV more in the first or 8 meV in the second, and that gain is counted. One that runs out of steps may have up to 50 meV left. The size correction (after Kumagai and Oba) uses a static permittivity of 6.1 to 11.2 by axis.", "Where Fe has a partly filled d or f shell, its levels are less sure, since r²SCAN misplaces such a shell.", "The remaining notes are on the crystal's structure and ground state.", "In our tests on compounds of Rh, Ir, Pd, Pt or Au with oxygen or a halogen, the gap in r²SCAN was typically 30 to 50% narrower than HSE06's, which may itself be too wide."], "caution": "Some of these results are doubtful; see the notes after them.", "structure": {"cell": {"a": 10.539, "b": 12.871, "c": 3.907}, "sites": [["Au", "16b", 0.1168, 0.2045, 0], ["O", "8a", 0, 0, 0.0648], ["O", "16b", 0.0188, 0.3321, 0.1348]], "relaxed_in": "r²SCAN", "starting_structure": "a measured one from the Crystallography Open Database"}, "values": {"host_band_gap_eV": 2.52, "stable_charges": [1, 0], "transition_levels": [{"charges": "+1/0", "above_valence_band_eV": 1.03, "below_conduction_band_eV": 1.49}], "formation_energy_with_fermi_level_at_valence_band_top_eV": {"+1": 0.16, "0": 1.19, "-1": 4.12}, "formation_energy_with_fermi_level_in_mid_gap_eV": 1.19, "growth_for_these_energies": {"chemical_potentials_from_elements_at_0_K_eV": {"Fe": -3.97, "Au": 0.0}, "in_equilibrium_with": ["elemental Au", "solid FeAu₃O₆ (structure by analogy)"]}, "unpaired_electrons": {"+1": 4, "0": 5}, "capture_of_a_carrier": {"charge_before": 1, "captures": "electron", "zero_phonon_line_eV": 1.49, "relaxation_energy_eV": 0.42, "mean_phonon_energy_meV": 52, "huang_rhys_factor": 8.1, "classical_barrier_to_nonradiative_capture_eV": 0.68, "emission_peak_if_radiative_eV": 1.07, "emission_width_at_300_K_eV": 0.4}}, "ground_state": {"method": "r²SCAN", "program": "our DFT code", "energy_above_hull_meV_per_atom": 0, "magnetic_order": "none"}, "notes_on_the_results": {"notes": ["Aligned by the mean electrostatic potential, HSE06's valence-band top lies 0.88 eV below r²SCAN's, and its conduction-band bottom 0.39 eV above r²SCAN's, whose gap is 1.25 eV with the supercell's settings. These values leave out spin–orbit coupling, which narrows the ground state's gap by 0.02 eV. Unless it is said below, a deep level stays put while those edges move, so its depth changes by that edge's shift.", "No negative state was found to be stable in the gap (though the crossing (0/−1) lies only 0.42 eV inside the conduction band).", "At a charge of 0, with five unpaired electrons and 83% of the atoms' spin on one Fe, it has 5 O at 1.86 to 2.24 Å, where Au had 4 O at 1.96 to 2.07 Å, and lies 0.5 Å off the site. At a charge of +1, with four unpaired electrons and 86% of the atoms' spin on one Fe, it has 4 O at 1.77 to 1.93 Å, where Au had 4 O at 1.96 to 2.07 Å, and lies 0.3 Å off the site.", "By these energies the crystal can't form from O₂ at 1000 K and 1 bar (−1.10 eV for O), so the growth that needs the least of that gas is taken, whether or not it is the best.", "At a charge of +1 the defect can capture an electron from the conduction-band bottom, which frees 1.49 eV. The atoms then move, by 2.4 amu^½ Å in mass-weighted distance, and give 0.42 eV to phonons, so the emission peaks at 1.07 eV. Of that relaxation, 0.02 eV is the correction for the cell's size, mostly for the ions' polarisation beyond it. The motion and its forces are only those within the cell. By the forces that set off that motion, the phonons' mean energy is 52 meV, and so the Huang–Rhys factor is 8.1. That makes the band 0.35 eV wide at half its height in the cold, and 0.40 eV at 300 K. The two states' parabolas cross 0.68 eV up, which is the classical barrier to capture without light. Any error in HSE06's gap passes into these energies. Stiff modes rule the phonons' mean energy, so the Huang–Rhys factor is a lower bound. This isn't the light of a transition within Fe's own d or f shells, which wasn't calculated. In our tests in GaN, this method's emission peaks were 0.15 to 0.9 eV too low.", "At a charge of −1, where it isn't stable, the last carriers may be the band's own, which only so small a cell holds near the defect. Only the nearest neighbours are listed, so longer bonds may be left out. HSE06 often makes so wide a gap too narrow, by a few tenths of an eV or, in the widest, by over 2 eV, so levels may lie further from one edge or both than is given, and one just inside the true gap may be missed. The edges' error also passes into the formation energies of charged states, and of those with a shallow or localised carrier."]}, "run_times": {"this_property": ["Our DFT code, r²SCAN single point (10 atoms, 81 k-points): 7 s on 4 vCPUs (AMD EPYC).", "Our DFT code, HSE06 single point with band energies (10 atoms, 162 k-points, bands at 3 k-points): 98 s on 16 vCPUs (AMD EPYC).", "Our DFT code, r²SCAN single point with band energies (10 atoms, 192 k-points, bands at 4 k-points): 13 s on 4 vCPUs (AMD EPYC).", "Our DFT code, r²SCAN DFPT Γ-point phonons, permittivity and Born charges with their ground state (10 atoms, 160 k-points, further k-points of its own for the field's response): 37 s on 16 vCPUs (AMD EPYC).", "pydefect, finite-size charge corrections, 27 runs: 2 to 3 s each on 4 vCPUs, summing to 59 s.", "Its runs, timed or not, include those on the perfect crystal, and any on an element, but not those behind its hull of competing phases."]}}